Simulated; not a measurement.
{"formula": "AgCrZrS4", "space_group": "P2", "property": "magnetic ground state among collinear orders", "method": {"name": "r²SCAN", "program": "dft", "known_error": "On insulators without a U in our tests, it told rightly whether a magnet has a net moment or is an antiferromagnet in 124 of 135, missed measured ordered moments by 0.4 μB on average, and gave an order to 9 of 22 that really have none. Its competing phases and elements may have used any of our builds. Put on one zero, their energies agreed within 0.13 meV per atom in nine of ten, but about one magnetic run in fifty ended in another state."}, "notes": ["The moments are spins alone, and a site's is that within a sphere whose radius is about 0.4 of its atom's shortest bond.", "A label such as Cr1 counts that element's sites, in the structure's order."], "caution": "Some of these results are doubtful; see the notes after them.", "values": {"magnetic_order": "antiferromagnetic", "kind_of_order_is_decided_in_this_method": true, "net_moment_μB_per_formula_unit": 0.0, "site_moments_μB": {"Cr1": [2.74, -2.74], "Cr2": [2.74, -2.74], "S2": [0.04, -0.04], "S3": [0.04, -0.04]}, "list_of_orders": [{"order": "the ground state's order (spins opposed in none of the Cr1–Cr2 pairs at 3.59 Å, all at 6.18 Å and all of the Cr1–Cr1 pairs at 6.52 Å)", "energy_meV_per_magnetic_atom": -2.7}, {"order": "spins opposed in none of the Cr1–Cr2 pairs at 3.59 Å, all at 6.18 Å and none of the Cr1–Cr1 pairs at 6.52 Å", "energy_meV_per_magnetic_atom": -2.2}, {"order": "parallel spins", "energy_meV_per_magnetic_atom": 0}, {"order": "spins opposed in all of the Cr1–Cr2 pairs at 3.59 Å, none at 6.18 Å and none of the Cr1–Cr1 pairs at 6.52 Å", "energy_meV_per_magnetic_atom": 15.1}]}, "structure": {"cell": {"a": 6.195, "b": 7.174, "c": 6.522, "beta": 95.22}, "sites": [["Ag", "1a", 0, 0, 0], ["Ag", "1a", 0, 0.4365, 0], ["Cr", "1b", 0, 0.414, 0.5], ["Cr", "1d", 0.5, 0.1597, 0.5], ["Zr", "1b", 0, -0.0754, 0.5], ["Zr", "1d", 0.5, 0.6495, 0.5], ["S", "2e", 0.1789, 0.656, 0.7224], ["S", "2e", 0.1981, 0.1778, 0.7138], ["S", "2e", 0.3048, 0.3971, 0.2905], ["S", "2e", 0.3225, -0.0807, 0.2794]], "relaxed_in": "r²SCAN", "starting_structure": "a calculated one from the Materials Project"}, "ground_state": {"method": "r²SCAN", "program": "dft", "energy_above_hull_meV_per_atom": 28}, "notes_on_the_results": {"notes": ["By their coarse meshes of k-points, the list's energies can be several meV off.", "The crystal's relaxation moved far from the starting structure.", "Another structure of this formula, one from the Materials Project in space group Imma, lies 22 meV per atom below the crystal.", "Spins are parallel out to 3.59 Å, and opposed in all of the Cr1–Cr2 pairs at 6.18 Å and in none of the Cr1–Cr1 pairs at 6.20 Å. The spins form (011) layers 1.2 to 3.6 Å apart, two up and two down.", "This is the lowest state found from 13 collinear starts. The list's distances and energies, per Cr, are from rougher runs with fewer k-points, on the structure relaxed from parallel spins. With the full k-points, and relaxed only where that promised a gain, this state lies 2.2 meV per Cr below parallel spins. Relaxing this order promised next to no gain, so its structure is the one to which the parallel start relaxed. The list leaves out further states, from 0.0 up.", "Without a U, the gap in r²SCAN of a compound with moments on an open d shell can be several times too narrow."]}}